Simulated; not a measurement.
{"formula": "C17H15NO4", "space_group": "P-1", "property": "relaxed structure and formation energy", "method": {"name": "r²SCAN+rVV10", "program": "dft", "known_error": "On molecular and organic crystals with hydrogen in our tests, none with a Hubbard U, it put 14 formation energies 0.1 eV per atom below their measured enthalpies, and made volumes 5% too small, on average. Its competing phases and elements may have used any of our builds. Put on one zero, their energies agreed within 0.13 meV per atom in nine of ten, but about one magnetic run in fifty ended in another state."}, "notes": ["The hull is built from a list of measured and predicted phases of these elements, in the same method. Most of those were relaxed by a learned potential and then loosely by DFT, which in a few left the potential's cell as it was.", "The formation energy leaves out zero-point energy, which matters with so much hydrogen, and in our tests those of compounds rich in N–H bonds lay 0.06 to 0.19 eV per atom below their measured enthalpies.", "The cohesive energy is relative to free atoms, and not to free molecules.", "An organic compound can lie far above the hull and still keep, since its bonds change only over high barriers.", "The groups are judged by their atoms' distances, and leave out bonds to metals.", "A label such as C1 counts that element's sites, in the structure's order.", "The formation energy is relative to graphite, H₂ molecules, O₂ molecules and N₂ molecules.", "Our list of phases has no other structure of this formula, so none was compared.", "In a crystal of molecules, the gap in r²SCAN+rVV10 was typically 35 to 45% narrower than by G₀W₀ in our tests."], "values": {"formation_energy_eV_per_atom": -0.242, "energy_above_hull_meV_per_atom": 180, "cohesive_energy_eV_per_atom": 5.17, "band_gap_eV": 2.42, "gap_is_direct": false, "least_direct_gap_eV": 2.53, "density_g_per_cm3": 1.47, "volume_Å3_per_atom": 9.07, "magnetic_order": "none", "covalent_groups_of_non_metals_per_formula_unit": {"C17H15NO4": 1}, "dimensions_of_bonding": 0, "is_polar": false, "nearest_neighbours_Å": {"H–N": 1.02, "C–H": 1.08, "C–O": 1.21, "C–C": 1.37}, "neighbours": {"C1": "2 O at 1.21 and 1.36 Å and 1 C at 1.45 Å", "C2, C8 and C11": "3 C at 1.38 to 1.45 Å", "C3": "1 H at 1.08 Å, 1 N at 1.32 Å and 1 C at 1.38 Å (N–C–C 124°)", "C4": "2 O at 1.23 and 1.36 Å and 1 C at 1.43 Å", "C5, C7, C9, C10, C13, C14 and C15": "1 H at 1.08 to 1.09 Å and 2 C at 1.37 to 1.41 Å (C–C–C 120 to 121°)", "C6": "2 C at 1.38 and 1.42 Å and 1 N at 1.40 Å", "C12": "2 O at 1.44 and 1.45 Å and 2 C at 1.51 Å", "C16 and C17": "3 H at 1.09 Å and 1 C at 1.51 Å", "H1": "1 N at 1.02 Å, facing 1 O at 1.89 Å (N–H···O 134°)", "H2, H3, H4, H5, H6, H7, H8, H9, H10, H11, H12, H13, H14 and H15": "1 C at 1.08 to 1.09 Å", "O1 and O4": "2 C at 1.36 to 1.45 Å (117 to 119° apart)", "O2 and O3": "1 C at 1.21 to 1.23 Å", "N": "1 H at 1.02 Å and 2 C at 1.32 and 1.40 Å (C–N–C 127°)"}, "lowest_mixture_of_other_formulas": [{"formula": "C", "share_of_atoms": 0.432}, {"formula": "H2O", "space_group": "R-3", "share_of_atoms": 0.243, "formation_energy_eV_per_atom": -1.067, "structure_is_from": "the Materials Project"}, {"formula": "NH3·H2O", "space_group": "Pbca", "share_of_atoms": 0.189, "formation_energy_eV_per_atom": -0.675}, {"formula": "CH4", "space_group": "I-43m", "share_of_atoms": 0.135, "formation_energy_eV_per_atom": -0.258, "structure_is_from": "the Materials Project"}], "energy_above_that_mixture_meV_per_atom": 180}, "structure": {"cell": {"a": 7.048, "b": 8.103, "c": 11.923, "alpha": 97.43, "beta": 94.89, "gamma": 92.89}, "sites": [["C", "2i", 0.0197, 0.2976, 0.4735], ["C", "2i", 0.0077, 0.734, 0.412], ["C", "2i", 0.098, 0.3658, 0.6769], ["C", "2i", 0.1367, 0.8677, 0.3923], ["C", "2i", 0.1778, 0.2135, 0.9922], ["C", "2i", 0.1782, 0.4524, 0.8795], ["C", "2i", 0.2013, 0.1569, 0.0959], ["C", "2i", 0.2114, 0.3846, 0.9832], ["C", "2i", 0.2206, 0.6186, 0.8733], ["C", "2i", 0.2585, 0.2682, 0.1951], ["C", "2i", 0.2809, 0.4962, 0.0826], ["C", "2i", 0.2834, 0.8555, 0.5787], ["C", "2i", 0.2988, 0.7243, 0.9706], ["C", "2i", 0.3004, 0.4335, 0.188], ["C", "2i", 0.3259, 0.6657, 0.0735], ["C", "2i", 0.3621, 0.9793, 0.6791], ["C", "2i", 0.4181, 0.7218, 0.5456], ["H", "2i", 0.0061, 0.2457, 0.7977], ["H", "2i", 0.1337, 0.125, 0.917], ["H", "2i", 0.1739, 0.026, 0.1027], ["H", "2i", 0.1909, 0.4669, 0.6573], ["H", "2i", 0.1851, 0.6697, 0.7951], ["H", "2i", 0.2668, 0.2221, 0.2764], ["H", "2i", 0.258, 0.0708, 0.6989], ["H", "2i", 0.3332, 0.8545, 0.9643], ["H", "2i", 0.3543, 0.6321, 0.4748], ["H", "2i", 0.3458, 0.5199, 0.2643], ["H", "2i", 0.3804, 0.7491, 0.1493], ["H", "2i", 0.3932, 0.9136, 0.7522], ["H", "2i", 0.4521, 0.6545, 0.6175], ["H", "2i", 0.4947, 0.0403, 0.6604], ["H", "2i", 0.4494, 0.2205, 0.4761], ["O", "2i", 0.1082, 0.783, 0.61], ["O", "2i", 0.1486, 0.3851, 0.4469], ["O", "2i", 0.152, 0.9168, 0.3002], ["O", "2i", 0.2444, 0.949, 0.4849], ["N", "2i", 0.0931, 0.345, 0.7848]], "relaxed_in": "r²SCAN+rVV10", "before_relaxation": {"source": "a measured one from the Crystallography Open Database", "space_group": "P-1", "cell": {"a": 7.47, "b": 8.08, "c": 12.124, "alpha": 98.6, "beta": 96.43, "gamma": 92.2}, "sites": [["C", "2i", 0.0089, 0.284, 0.4783], ["C", "2i", 0.0188, 0.7387, 0.4082], ["C", "2i", 0.0864, 0.3596, 0.6794], ["C", "2i", 0.1481, 0.864, 0.3888], ["C", "2i", 0.1685, 0.2266, 0.9951], ["C", "2i", 0.1732, 0.4585, 0.8795], ["C", "2i", 0.195, 0.1758, 0.098], ["C", "2i", 0.2085, 0.3949, 0.9829], ["C", "2i", 0.2191, 0.6205, 0.871], ["C", "2i", 0.2624, 0.2894, 0.1934], ["C", "2i", 0.2861, 0.5086, 0.0787], ["C", "2i", 0.2859, 0.8552, 0.5752], ["C", "2i", 0.3047, 0.7285, 0.9654], ["C", "2i", 0.3092, 0.4498, 0.1842], ["C", "2i", 0.3352, 0.675, 0.0667], ["C", "2i", 0.3669, 0.9816, 0.674], ["C", "2i", 0.4036, 0.711, 0.5464], ["H", "2i", 0.004, 0.264, 0.7988], ["H", "2i", 0.1225, 0.1479, 0.931], ["H", "2i", 0.1675, 0.0622, 0.1047], ["H", "2i", 0.1678, 0.4421, 0.6615], ["H", "2i", 0.1932, 0.6605, 0.8014], ["H", "2i", 0.2753, 0.254, 0.265], ["H", "2i", 0.283, 0.0704, 0.6887], ["H", "2i", 0.3416, 0.8399, 0.9584], ["H", "2i", 0.3432, 0.634, 0.4816], ["H", "2i", 0.3585, 0.5247, 0.2495], ["H", "2i", 0.3903, 0.7505, 0.1301], ["H", "2i", 0.3895, 0.9262, 0.7404], ["H", "2i", 0.4247, 0.6511, 0.6109], ["H", "2i", 0.4809, 0.0306, 0.6571], ["H", "2i", 0.4807, 0.2459, 0.4719], ["O", "2i", 0.1163, 0.7956, 0.605], ["O", "2i", 0.1339, 0.3629, 0.4523], ["O", "2i", 0.1655, 0.9065, 0.2986], ["O", "2i", 0.2551, 0.9445, 0.4811], ["N", "2i", 0.0825, 0.3476, 0.7868]]}}, "measured": ["Measured at 153 K: a = 7.470 Å, b = 8.080 Å, c = 12.124 Å, α = 98.60°, β = 96.43° and γ = 92.20° (Li et al., Acta Crystallographica E, 2009; COD 2223047). The relaxed volume is 6.5% smaller. In the measured cell, the relaxed fractional coordinates put every atom but H within 0.23 Å of its measured place, and every H within 0.32 Å. A measured place of H is often rough, above all where it was found with X-rays, which hardly see H and put it too near the atom that it is bonded to."], "notes_on_the_results": {"notes": ["DFT reaches this structure both by itself and after a learned potential has taken the relaxation's first steps. No distortion of lower symmetry was looked for, except any that an order of spins or orbitals brings, so the crystal may be unstable against one.", "Its volume ends 6% smaller than in the measured structure from which it began. The calculation leaves out thermal and zero-point expansion.", "The strongest bonds, judged by their lengths, form separate C₁₇H₁₅O₄N groups, and the shortest contact between those is H–H at 2.36 Å. Between atoms other than H it is C–O at 2.96 Å.", "No moments survive from a start with parallel spins.", "The band gap is indirect, from the zone-boundary point k = (0, 0, 0.5) to the zone-boundary point k = (0.5, −0.5, 0). The least direct gap lies at the zone-boundary point k = (0, 0, 0.5). Here k is in the reciprocal axes of the conventional cell."]}, "run_times": {"relaxation_and_ground_state": ["The learned potential PET-MAD, first guess at the structure, which DFT may not use (74 atoms): 47 s on 4 vCPUs (AMD EPYC).", "r²SCAN+rVV10 single point, 2 runs (74 atoms, 18 k-points, spin-polarised): 10 to 27 s each on 16 vCPUs.", "r²SCAN+rVV10 relaxation, 5 runs (74 atoms): from 7 s (18 k-points, 2 steps) to 2.3 min (18 k-points, 17 steps) on 16 vCPUs, summing to 4.2 min.", "r²SCAN+rVV10 single point with band energies, 2 runs (74 atoms, 18 k-points): 14 s (bands at 65 k-points) and 24 s (bands at 30 k-points) on 16 vCPUs.", "Together these used 90 vCPU-minutes."]}}